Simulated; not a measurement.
{"formula": "VP3", "space_group": "Imm2", "property": "Bader charges", "method": {"name": "r²SCAN, with Bader's analysis of the density", "program": "our DFT code", "known_error": "In our tests on over 100 crystals, our DFT code's and VASP's mean charges of an element differed by 0.01 e in the median, and by about 0.3 e at most, in perchlorates, where our DFT code's match a calculation with all the electrons."}, "notes": ["Sites are numbered by element in the order of the structure's list, and are given only where an element's atoms differ by 0.05 e or more.", "A Bader charge is not an oxidation state: in a salt it's usually smaller, and in an alloy it also counts how the atoms share the space.", "Our own script averages the atoms' charges, and gives any maximum of the density on a bond between two like atoms of a non-metal or metalloid to those atoms.", "Electrons between the atoms, as in an electride, count as an atom's unless the density has a maximum there."], "caution": "The crystal's structure or ground state is in some doubt; see the notes after the results.", "structure": {"cell": {"a": 3.13, "b": 7.501, "c": 4.828}, "sites": [["V", "2a", 0, 0, 0], ["P", "2b", 0, 0.5, 0.1306], ["P", "4d", 0, 0.3152, 0.7926]], "relaxed_in": "r²SCAN", "starting_structure": "a calculated one from the Alexandria database"}, "values": {"mean_charges_e": {"V": 1.23, "P": -0.41}, "charges_of_unlike_sites_e": {"P1": -0.34, "P2": -0.44}, "mean_basin_volumes_Å3": {"V": 9.2, "P": 15.8}}, "ground_state": {"method": "r²SCAN", "program": "our DFT code", "energy_above_hull_meV_per_atom": 134, "magnetic_order": "none"}, "notes_on_the_results": {"notes": ["The remaining notes are on the crystal's structure and ground state.", "The ground state's bands, in r²SCAN, touch or overlap only slightly, and that functional can close a real gap."]}, "run_times": {"this_property": ["Our DFT code, r²SCAN single point with Bader charges (4 atoms, 3,600 k-points): 30 s on 4 vCPUs (Intel Xeon)."]}}